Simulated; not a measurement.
{"formula": "AgGaSe2", "space_group": "I-42d", "property": "point defect", "of": {"defect": "Ag vacancy"}, "method": {"name": "HSE06 supercell at one k-point, with the atoms held where r²SCAN left them after a search in PBEsol, and corrected for its size", "program": "VASP 6.6.1, with our DFT code for the band gap and the permittivities, and pydefect 0.10.1 for the correction", "known_error": "This sort of defect wasn't checked systematically, but donors' levels deeper than 0.1 eV were 0.3 eV from measured ones on average, and anion vacancies' 0.5 eV."}, "notes": ["Charges from +1 to −1 were calculated, in a supercell of 48 atoms whose images lie 11.0 Å apart. There, at one mean-value k-point, away from Γ, VASP relaxed eight defect structures with PBEsol, and then, with r²SCAN, the best at each charge that the defect held. A relaxation stops, often at its first step in the second functional, once it is predicted to gain under 4 meV more in the first or 8 meV in the second, and that gain is counted. One that runs out of steps may have up to 50 meV left. The size correction (after Kumagai and Oba) uses a static permittivity of 10.6.", "A shallow level's depth isn't the hybrid's own, since the model takes its mass and permittivity from the study in r²SCAN.", "The remaining notes are on the crystal's structure and ground state.", "r²SCAN puts Cu's and Ag's filled d levels too high, so such a compound's gap is typically 0.6 to 1.1 eV too narrow, and can close."], "caution": "Some of these results are doubtful; see the notes after them.", "values": {"host_band_gap_eV": 1.4, "stable_charges": [0, -1], "transition_levels": [{"charges": "0/-1", "above_valence_band_eV": 0.05, "below_conduction_band_eV": 1.35, "kind": "shallow acceptor"}]}, "structure": {"cell": {"a": 6.016, "c": 10.995}, "sites": [["Ag", "4a", 0, 0, 0], ["Ga", "4b", 0, 0, 0.5], ["Se", "8d", 0.2823, 0.25, 0.125]], "relaxed_in": "r²SCAN", "starting_structure": "a measured one from the Crystallography Open Database"}, "ground_state": {"method": "r²SCAN", "program": "our DFT code", "energy_above_hull_meV_per_atom": 0, "magnetic_order": "none"}, "notes_on_the_results": {"notes": ["VASP then ran HSE06 on two of the defect's structures and on the perfect cell, with the atoms held. Those are the states that were stable in r²SCAN or might become so, and the hybrid hasn't tested any other charge. The valence-band top is the perfect cell's highest level, moved by r²SCAN's step from its k-point to the true top, and the gap of 1.4 eV is HSE06's by our DFT code.", "As the Fermi level rises through the gap, the defect's charge goes from 0 to −1. (0/−1) is shallow: no deeper state of its hole was found, and a hydrogen-like model with a calculated band mass of 0.4 free-electron masses binds it by roughly 0.049 eV. No positive state was found to be stable in the gap.", "Counting from the valence-band top, the study from r²SCAN's energies, in the same gap, has (0/−1) shallow, about 0.049 eV from the valence-band top by a hydrogen-like model.", "At a charge of −1, its 4 nearest Se (at first 2.65 Å away) move about 0.15 Å inwards.", "In HSE06 some of the charge is in a band at a charge of 0, so that state is left out.", "These further numbers aren't settled. A state at a charge of 0 isn't counted, since some of the charge is in a band. If it is counted, then by HSE06's own states, at 0 and −1, (0/−1) lies 0.02 eV inside the valence band. The energy of so spread a hole depends on the cell. At its one k-point, the perfect crystal's highest filled level lies 0.25 eV below the valence-band top, and the hole gains up to 0.11 eV by exchange with itself."]}, "run_times": {"this_property": ["Our DFT code, r²SCAN single point (8 atoms, 75 k-points): 5 s on 4 vCPUs (Intel Xeon 6975P-C).", "Our DFT code, HSE06 single point with band energies (8 atoms, 75 k-points, bands at 2 k-points): 47 s on 16 vCPUs (AMD EPYC).", "Our DFT code, r²SCAN single point with band energies (8 atoms, 5×5×5 k-mesh, bands at 4 k-points): 12 s on 4 vCPUs (AMD EPYC).", "Our DFT code, r²SCAN DFPT Γ-point phonons, permittivity and Born charges with their ground state (8 atoms, 5×5×5 k-mesh, 5×5×5 k-mesh for the density and further k-points of its own for the field's response): 45 s on 16 vCPUs (AMD EPYC).", "pydefect, finite-size charge corrections, 9 runs: 2 to 3 s each on 4 vCPUs (AMD EPYC), summing to 20 s.", "Its runs, timed or not, include those on the perfect crystal, and the semilocal search for the defect's structures."]}}